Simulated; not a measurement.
{"film": "amorphous Ga–Zn oxide (Ga:Zn = 1:1)", "defect": "one added H", "method": "Plane-wave PAW DFT in VASP 6.6.1, with the potentials In_d, Ga_d_GW, Zn, O and H, at 450 eV, in a periodic amorphous cell of about 72 metal atoms, made self-consistent at the one k-point (¼, ¼, ¼). Each run begins with a rough one in PBEsol, which in a charged cell gives a BRMIX warning, as it starts from neutral atoms. Every run is a single point at a structure that r²SCAN relaxed in our DFT code, in a cell that a learned potential had quenched. A defect's structure is a minimum from a search about one site. It needn't be the lowest there, nor its charge the stable one. The cell has one defect for about 100 O, and a uniform background cancels any charge. Its O are matched to the perfect film's by the least movement, which also names any vacant site, and a distance from the defect is from the nearest of that site and its H. r²SCAN and LAK are meta-GGAs, and HSE06 is a screened hybrid. A shift is a core electron's binding energy, as XPS sees it, less its element's mean in the perfect cell. An initial-state shift has no hole, and is that of the depth of r²SCAN's 1s level, for the metals too. A shift with the hole comes from the cost in total energy of taking an electron from one atom's O 1s, In 3d, Ga 2p or Zn 2p shell and out of the cell, while the valence electrons relax, without spin, and the atoms and the other core electrons are held. That cost less the 1s level's depth is set against its mean over eight O, or two atoms of that metal, drawn at random from the perfect cell, and the difference is added to the initial-state shift. A defect's cell is aligned with the perfect one on the levels of the half of the atoms that lie furthest from the defect. The atoms described are any hydroxyl's O, the nearest metal to any H on metal and, where electrons are trapped, the nearby metal or pair of metals whose spheres gain most s electrons in r²SCAN. Beside an H, those must also match the metals that hold the electrons in our DFT code. If that leaves no O or no metal, the most changed one is added, which is that within 4 Å whose 1s level the defect moves most, up or down. In, Ga and Zn count as bonded to O within 2.65, 2.35 and 2.5 Å, and to H within 2.45, 2.2 and 2.25, and H to O within 1.3.", "film's_making": "The film is modelled by 8 cubic, periodic and stoichiometric cells of 162 atoms, with no surface and no hydrogen of their own. A learned potential cooled each from a melt, at 10 K/ps from 1,900 to 700 K, at no pressure. r²SCAN relaxed the cells to zero pressure, though a cube keeps a shear stress of about 1 GPa, and aged them: it put a vacancy (neutral, and +2) or a proton at each O, or a hydride beside each metal atom, relaxed, undid that and relaxed again, and kept any form that was over 0.04 eV lower with no O–O or metal–metal bond. A wider search can still find lower ones. A sputtered or ALD film isn't made so, and its structure may differ.", "known_errors": "An initial-state shift can have the wrong sign beside a defect: in our first 450 or so defects, r²SCAN's hole added 0.4 to 1.0 eV at a hydroxyl, and took 0.3 to 1.0 eV from a metal with trapped electrons, 0.2 ± 0.1 from a hydride's metal and 0.1 ± 0.2 from an O beside a vacancy. Beside a charged defect that was alone, with no free carriers, the shifts would be roughly 0.2 eV higher for each positive charge and lower for each negative one, which can be 100% of them, and that isn't added. The few drawn atoms leave the zero of the shifts with a hole unsure by about 0.04 eV, or 8% of a shift of 0.5 eV. In five defects' cells, a cutoff of 600 eV or four k-points moved r²SCAN's shifts by at most 0.01 eV, or 2% of their mean size. Between gases, such shifts were within about 5% of those of PySCF with all electrons, though each metal had only two or three gases. No larger cell was tried, and no second code has repeated a film.", "lab_check": "Against hydroxyls' measured O 1s shifts in eight crystalline hydroxides and oxyhydroxides, r²SCAN's were 14% (0.16 eV) off on average, mostly too small, which passes our bar of 25%. LAK's and HSE06's were 12% off. In amorphous InGaZnO₄, ZnGa₂O₄ and ZnAl₂O₄, seven separations of O 1s from a metal's line, less the same in that metal's own oxide, were 92% (0.23 eV) off in r²SCAN, which misses that bar, though the sources themselves scatter by 0.1 to 0.3 eV. The shifts of metal–metal bonds in GaSe and InSe had the right sign and were 33% too small, but are too few for a test. No shift at a vacancy or a hydride was checked.", "series": "XPS shifts: added H atoms in amorphous Ga–Zn oxide (Ga:Zn = 1:1)", "cell": {"name": "cell 2, site 115", "atoms_with_no_defect": "Ga36 Zn36 O90", "side_Å": 12.53, "film's_density_g/cm³": 5.17}, "charge": "+1", "hydrogen_is": "a hydroxyl", "atoms_within_4_Å_of_the_defect_or_described_below,_by_their_numbers_in_this_cell,_xyz_in_Å": "H 162: 0.00 0.00 0.00; O 153: -0.44 -0.77 -0.53; O 136: 0.61 0.96 0.92; Ga 17: -1.62 -1.44 0.69; Zn 52: -0.99 0.46 -2.00; Ga 22: 2.03 -0.34 1.14; Ga 33: -0.63 1.17 2.27; O 130: 2.48 -0.57 -0.75; O 90: -2.06 -0.02 1.79; O 145: -1.37 2.15 -1.07; Zn 68: 0.25 2.83 0.09; Zn 66: 1.43 -1.34 -2.20; O 99: 1.04 -0.70 2.85; O 133: 0.44 -0.08 -3.19; O 122: -0.95 -2.87 1.68; O 137: -1.29 2.83 1.63; O 106: 2.48 -2.24 1.24; O 155: 2.07 2.86 -0.65; O 129: 1.03 -3.13 -1.44; Zn 50: -2.73 2.34 0.39; O 115: -3.07 -2.04 -0.24; O 91: 3.45 0.85 1.43; O 97: -2.53 -0.34 -2.89; Ga 34: 0.29 -2.36 3.07", "atoms": [{"line": "O 1s of atom 153", "is": "a hydroxyl's O", "neighbours_(and_how_many_O_each_metal_has)": "Ga at 1.83 Å (4 O), Zn at 2.00 Å (4 O); H at 1.035 Å", "from_the_defect_Å": 1.04, "in_the_perfect_film": "Ga at 1.77 Å (4 O), Zn at 1.93 Å (4 O), Zn at 2.06 Å (4 O)", "moved_from_there_Å": 0.39, "initial-state_shift_in_r²SCAN_eV": 0.51, "of_which_the_change_from_the_perfect_film_eV": 1.28, "shift_with_the_hole_eV": {"r²SCAN": 1.05, "LAK": 1.15, "HSE06": 1.08}}, {"line": "Ga 2p of atom 17", "is": "the most changed metal within 4 Å", "neighbours": "O at 1.83, 1.83, 1.84 and 1.87 Å; nearest metal Zn at 3.10 Å", "from_the_defect_Å": 2.27, "in_the_perfect_film": "O at 1.77, 1.85, 1.86 and 1.90 Å; nearest metal Ga at 3.07 Å", "moved_from_there_Å": 0.11, "initial-state_shift_in_r²SCAN_eV": 0.44, "of_which_the_change_from_the_perfect_film_eV": 0.51, "shift_with_the_hole_eV": {"r²SCAN": 0.54, "LAK": 0.53, "HSE06": 0.58}}], "other_atoms_within_4_Å": {"columns": "the atom (and its neighbours), its distance from the defect in Å, its initial-state shift in r²SCAN, and the change in that from the perfect film, in eV", "rows": ["O 136 (Ga2Zn) 1.46 -0.20 0.55", "Zn 52 (4 O) 2.28 -0.02 0.32", "Ga 22 (5 O) 2.35 0.11 0.23", "Ga 33 (4 O) 2.63 0.22 0.30", "O 130 (Ga2Zn) 2.66 -0.26 0.13", "O 90 (Ga2Zn) 2.73 0.71 0.16", "O 145 (Zn4) 2.77 0.18 0.06", "Zn 68 (5 O) 2.84 -0.43 0.17", "Zn 66 (4 O) 2.94 -0.05 0.41", "O 99 (Ga2Zn) 3.11 0.08 0.12", "O 133 (GaZn2) 3.23 -0.47 0.26", "O 122 (Ga3) 3.46 1.05 0.18", "O 137 (GaZn3) 3.51 -0.01 0.20", "O 106 (Ga3) 3.57 0.05 0.11", "O 155 (GaZn2) 3.59 -0.34 0.08", "O 129 (Ga2Zn) 3.59 0.41 0.13", "Zn 50 (3 O) 3.61 0.79 0.09", "O 115 (Ga2Zn) 3.69 0.72 0.38", "O 91 (Ga2Zn) 3.83 0.15 0.15", "O 97 (Ga2Zn) 3.86 -0.04 0.23", "Ga 34 (4 O) 3.88 0.16 0.09"]}, "initial-state_shifts_in_r²SCAN_of_the_cell's_89_O_other_than_a_hydroxyl's": {"mean_change_from_the_perfect_film_of_the_14_within_4_Å_eV": 0.2, "greatest_eV": {"here": 1.05, "at_the_same_sites_in_the_perfect_film": 0.87}, "number_over_+0.8_eV": {"here": 3, "at_the_same_sites_in_the_perfect_film": 2}}, "rough_addition_to_the_shifts_beside_the_defect_if_it_were_alone,_with_no_background_or_free_carriers,_as_a_point_charge_in_the_film's_calculated_static_permittivity_eV": 0.25, "mean_seconds_for_one_hole_on_16_vCPUs,_with_the_last_two_starting_from_r²SCAN's_orbitals": {"the start in PBEsol": 473, "r²SCAN": 382, "LAK": 346, "HSE06": 2360}, "run_times": ["r²SCAN ground state, with core levels and field gradients, in VASP, 2 runs (162 to 163 atoms): 400 to 635 s each on 16 vCPUs (AMD EPYC, Intel Xeon).", "single points with a core hole in r²SCAN, then LAK, then HSE06, in VASP, 2 runs (163 atoms): 3,023 to 4,103 s each on 16 vCPUs (AMD EPYC, Intel Xeon).", "LAK ground state, with core levels and field gradients, in VASP (163 atoms): 697 s on 16 vCPUs (Intel Xeon).", "HSE06 ground state, with core levels and field gradients, in VASP (163 atoms): 2,623 s on 16 vCPUs (Intel Xeon)."]}